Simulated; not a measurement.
{"formula": "TiWIr6", "space_group": "P-6m2", "property": "plasma frequency and Fermi velocity", "method": {"name": "r²SCAN", "program": "The DFT code and BoltzTraP2 26.3.1", "known_error": "In our tests on 28 metals, its plasma frequencies missed the measured ones by 13% in the median and were mostly too high, most of all in the magnets Fe and FeSn, at 1.7 and 2.6 times the measured."}, "notes": ["BoltzTraP2 interpolated the bands from 363 irreducible k-points. The sums over the Fermi surface are at 300 K, without spin–orbit coupling. The plasma frequency is Drude's, unscreened. All electrons are taken to have one mean free path λ, which isn't calculated. Correlations that make electrons heavier are left out."], "structure": {"cell": {"a": 5.488, "c": 4.402}, "sites": [["Ti", "1a", 0, 0, 0], ["W", "1d", "1/3", "2/3", 0.5], ["Ir", "3j", 0.5005, 0.4995, 0], ["Ir", "3k", 0.8314, 0.1686, 0.5]], "relaxed_in": "r²SCAN", "starting_structure": "a calculated one from the Open Quantum Materials Database"}, "values": {"plasma_frequency_eV": 4.76, "rms_fermi_velocity_1e5_m_per_s": 5.97, "resistivity_times_mean_free_path_1e-16_ohm_m2": 13.5, "lowest_plasma_frequency_eV": 4.42, "highest_plasma_frequency_eV": 5.37, "resistivity_times_mean_free_path_along_best_axis_1e-16_ohm_m2": 10.3, "resistivity_times_mean_free_path_along_worst_axis_1e-16_ohm_m2": 16.0}, "ground_state": {"method": "r²SCAN", "program": "dft", "energy_above_hull_meV_per_atom": 0, "magnetic_order": "none"}, "notes_on_the_results": {"notes": ["The plasma frequency is 4.42 eV in the ab plane and 5.37 along c, with a root mean square of 4.76. On their own k-mesh, these sums have 0.35 states per eV and atom at the Fermi level.", "The resistivity times λ is 16.0 × 10⁻¹⁶ Ω m² in the ab plane and 10.3 along c, with a harmonic mean of 13.5."]}, "run_times": {"this_property": ["r²SCAN single point with band energies, 2 runs (8 atoms, 441 k-points): 14 s (bands at 72 k-points) and 21 s (bands at 152 k-points) on 4 vCPUs (AMD EPYC).", "r²SCAN single point with band energies, 3 runs (8 atoms, 441 k-points): from 12 s (bands at 363 k-points) to 21 s (bands at 320 k-points) on 16 vCPUs (AMD EPYC), summing to 48 s.", "BoltzTraP2, band interpolation and Boltzmann transport, 3 runs (8 atoms, 7 bands): from 7 s (72 irreducible k-points) to 7 s (363 irreducible k-points) on 4 vCPUs (AMD EPYC), summing to 21 s.", "Together these used 17 vCPU-minutes."]}}